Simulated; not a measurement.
{"formula": "CeVO4", "space_group": "I4_1/amd", "property": "relaxed structure and ground state", "method": {"name": "PBE+U (U = 2.4 eV on V)", "program": "dft", "in_general": "The crystal is relaxed with density functional theory in a plane-wave PAW code, using PBE+U, with spin. That is PBE, a GGA functional, with Dudarev's U of 2.4 eV on V, 2.8 eV on Cr, 3.9 eV on Mn, 3.5 eV on Fe, 3.32 eV on Co, 6.2 eV on Ni, 4.38 eV on Mo and 6.2 eV on W. DFT starts from a learned potential's guess (PET-MAD or PET-OMat) where that lies near the starting structure, and from the starting structure too where the guess goes far. A few collinear magnetic orders are tried wherever a moment survives, and the relaxation keeps the starting symmetry unless such an order, or an order of the orbitals, lowers it. All this is at 0 K, for perfectly ordered crystals, without zero-point energy, spin–orbit coupling or long-range dispersion forces. Each U acts on the metal's d orbitals, made orthogonal to its neighbours' orbitals. The values are those that Wang et al. use (2021, Sci. Rep. 11, 15496), but we refitted V's, Cr's and Fe's to measured enthalpies, since theirs act on other orbitals and are too strong on these. With a U the d electrons can settle in several states. So where a magnetic ion's electrons have a choice of orbitals, or a magnet has little or no gap, the DFT code searches for the lowest state within the cell. Where its orbitals have less symmetry than the crystal, the atoms are free to follow.", "caveats": ["The reference energies of O₂, F₂, Cl₂ and each metal with a U, and most values of U, were fitted to measured formation enthalpies, which may have included this crystal's."]}, "caution": "Some of these results are doubtful; see the notes after them.", "values": {"volume_Å3_per_atom": 14.65, "density_g_per_cm3": 4.82, "formation_energy_eV_per_atom": -3.132, "band_gap_eV": 0.0, "magnetic_order": "ferromagnetic", "net_spin_moment_μB_per_formula_unit": 1.0, "largest_atomic_spin_moment_μB": 0.72}, "structure": {"origin_choice": 2, "cell": {"a": 7.367, "c": 6.48}, "sites": [["Ce", "4a", 0, 0.75, 0.125], ["V", "4b", 0, 0.25, 0.375], ["O", "16h", 0, 0.0688, 0.2033]], "relaxed_in": "PBE+U (U = 2.4 eV on V)", "starting_structure": "a measured one from the Crystallography Open Database", "before_relaxation": {"space_group": "I4_1/amd", "origin_choice": 2, "cell": {"a": 7.383, "c": 6.485}, "sites": [["Ce", "4a", 0, 0.75, 0.125], ["V", "4b", 0, 0.25, 0.375], ["O", "16h", 0, 0.0717, 0.2066]]}}, "measured": ["Measured at an unlisted temperature: a = 7.383 Å and c = 6.485 Å (Zeitschrift für Naturforschung B 45, 598, 1990; COD 7223689). The relaxed volume is 0.5% smaller. In the measured cell, the relaxed fractional coordinates put every atom within 0.03 Å of its measured place."], "notes_on_the_results": {"notes": ["Relaxed CeVO₄: space group I4_1/amd, 12 atoms in the primitive cell, 14.65 Å³ per atom, 4.82 g/cm³", "Neighbours: Ce has 8 O (4 at 2.40 and 4 at 2.51 Å) [distorted CeO₈ triangular dodecahedron]. V has 4 O at 1.74 Å [VO₄ tetrahedron, angles 100 to 114°]. O has 1 V at 1.74 Å and 2 Ce at 2.40 and 2.51 Å. The shortest Ce–V distance is 3.24 Å.", "Formation energy: −3.132 eV per atom, from fcc Ce (space group Fm-3m), V's fitted energy and O₂'s fitted energy.", "PBE spreads the 4f electron of trivalent Ce into a band at the Fermi level, which can make an insulator a metal and shrink that electron's moment.", "Magnetism: ferromagnetic, with a net moment of 1.00 μB per formula unit (μ₀M = 0.133 T). The moments within atomic spheres, whose radii are about 0.4 of each atom's shortest bond and so grow with it, are Ce 0.72, V 0.22 μB.", "This is the lowest state found from 18 collinear starts. On the structure relaxed from parallel spins, rougher runs with fewer k-points give the states these energies in meV per Ce, by the share of pairs that are opposed: parallel, 0; half of V–V at 4.02 Å, half of Ce–Ce at 4.02 Å and none of Ce–V at 3.24 Å, +21; all of V–V at 4.02 Å, all of Ce–Ce at 4.02 Å and none of Ce–V at 3.24 Å, +30. The list leaves out further states, from +30 up.", "The V ions lie on a symmetry axis with their d level partly filled. Uniform strains that split it led to no clearly lower state, but no run started from a Jahn–Teller distortion that alternates from ion to ion. So PBE+U could have missed a gap that needs such a distortion, or an order of the orbitals or charges.", "Occupations of the d shells' natural orbitals, out of 1 for each spin, with U = 2.4 eV on V: V, majority 0.39, 0.37, 0.35 × 3 and minority 0.33 × 2, 0.31, 0.26, 0.25.", "These electrons may settle in several states, and this is the lowest that a search found in this cell.", "Band gap (PBE+U): none, so it is a metal. The density of states at the Fermi level, averaged over about 0.1 eV, is 0.97 per eV per atom. Its spin polarisation is 100%, in favour of the majority spin. It is a half-metal: the minority spin has a gap of 3.45 eV, with the Fermi level 3.03 eV above the gap's lower edge."]}, "run_times": {"this_calculation": ["PBE+U single point, 23 runs: from 5 s (12 atoms, 3×3×3 k-mesh, spin-polarised, light settings) to 91 s (24 atoms, 48 k-points, spin-polarised, light settings) on 4 vCPUs (AMD EPYC), summing to 11 min.", "PBE+U single point, 8 runs (spin-polarised): from 19 s (12 atoms, 5×5×5 k-mesh, light settings) to 2.6 min (48 atoms, 48 k-points, light settings) on 16 vCPUs (AMD EPYC), summing to 9.9 min.", "PBE+U search for the lowest filling of the orbitals, 2 runs (12 atoms, 3×3×3 k-mesh, spin-polarised, light settings): 6 to 94 s each on 4 vCPUs (AMD EPYC).", "PBE+U relaxation, 5 runs (spin-polarised): from 38 s (12 atoms, 6×6×6 k-mesh, 6 steps) to 20 min (24 atoms, 256 k-points, 13 steps) on 16 vCPUs, summing to 28 min.", "PBE+U single point with band energies (12 atoms, 8×8×8 k-mesh, bands at 146 k-points, spin-polarised): 51 s on 16 vCPUs (Intel Xeon).", "PBE+U single point with band energies (12 atoms, 8×8×8 k-mesh, bands at 27 k-points, spin-polarised): 40 s on 4 vCPUs (AMD EPYC).", "Together these used 11 vCPU-hours."]}}